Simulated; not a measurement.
{"formula": "Sc3IrSi3", "space_group": "Pnma", "property": "relaxed structure and formation energy", "method": {"name": "r²SCAN", "program": "dft", "known_error": "On alloys and other crystals with few anions or none in our tests, it missed measured formation enthalpies by 0.05 eV per atom and volumes by 1.5% on average. Its competing phases and elements may have used one too. Put on one zero, their energies agreed within 0.13 meV per atom in nine of ten, but about one magnetic run in fifty ended in another state."}, "notes": ["A learned potential took the relaxation's first steps, and DFT finished it. No distortion of lower symmetry was looked for, except any that an order of spins or orbitals brings, so the crystal may be unstable against one.", "The values with spin–orbit coupling rest on a further run, with no atom moved. All the others leave it out.", "The hull is built from a list of measured and predicted phases of these elements, in the same method. Most of those were relaxed by a learned potential and then loosely by DFT, which in a few left the potential's cell as it was.", "In our tests the cohesive energies of 22 transition metals missed by 0.4 eV per atom on average, and a compound carries its elements' errors in proportion.", "The states at the Fermi level are averaged over about 0.1 eV.", "A label such as Sc1 counts that element's sites, in the structure's order.", "The formation energy is relative to hcp Sc (ferromagnetic in r²SCAN, unlike the real metal; the moments lower it by about 40 meV per atom), fcc Ir and diamond Si.", "Our list of phases has no other structure of this formula, so none was compared."], "values": {"formation_energy_eV_per_atom": -1.04, "energy_above_hull_meV_per_atom": 0, "cohesive_energy_eV_per_atom": 5.78, "band_gap_eV": 0.0, "states_at_fermi_level_per_eV_per_atom": 0.48, "unenhanced_sommerfeld_coefficient_mJ_per_K2_per_mol_of_atoms": 1.13, "density_g_per_cm3": 5.73, "volume_Å3_per_atom": 17.03, "magnetic_order": "none", "formation_energy_with_spin_orbit_eV_per_atom": -1.037, "band_gap_with_spin_orbit_eV": 0.0, "states_at_fermi_level_with_spin_orbit_per_eV_per_atom": 0.49, "dimensions_of_bonding": 3, "is_polar": false, "nearest_neighbours_Å": {"Ir–Si": 2.38, "Si–Si": 2.41, "Sc–Si": 2.68}, "neighbours": {"Sc1": "7 Si at 2.68 to 2.95 Å, 3 Ir (1 at 2.99 and 2 at 3.05 Å) and 5 Sc at 3.16 to 3.40 Å", "Sc2": "6 Si at 2.72 to 2.89 Å, 7 Sc at 3.16 to 3.61 Å and 2 Ir at 3.28 Å", "Sc3": "6 Si (2 at 2.73, 2 at 2.76 and 2 at 2.87 Å), 3 Ir (1 at 3.09 and 2 at 3.10 Å) and 6 Sc at 3.27 to 3.61 Å", "Ir": "4 Si (2 at 2.38, 1 at 2.39 and 1 at 2.51 Å) and 8 Sc at 2.99 to 3.28 Å", "Si1": "1 Si at 2.44 Å, 1 Ir at 2.51 Å and 7 Sc at 2.73 to 2.89 Å", "Si2": "2 Ir at 2.38 Å, 1 Si at 2.41 Å and 6 Sc at 2.68 to 2.95 Å", "Si3": "1 Ir at 2.39 Å, 2 Si at 2.41 and 2.44 Å and 6 Sc (2 at 2.74, 2 at 2.76 and 2 at 2.88 Å)"}, "lowest_mixture_of_other_formulas": [{"formula": "ScSi", "space_group": "Cmcm", "share_of_atoms": 0.571, "formation_energy_eV_per_atom": -0.87, "structure_is_from": "the Materials Project"}, {"formula": "ScIrSi", "space_group": "Pnma", "share_of_atoms": 0.429, "formation_energy_eV_per_atom": -1.234, "structure_is_from": "the Materials Project"}], "energy_above_that_mixture_meV_per_atom": -14}, "structure": {"cell": {"a": 11.626, "b": 4.036, "c": 10.161}, "sites": [["Sc", "4c", 0.02, 0.25, 0.1223], ["Sc", "4c", 0.1023, 0.25, 0.419], ["Sc", "4c", 0.2996, 0.25, 0.158], ["Ir", "4c", 0.177, 0.25, 0.8887], ["Si", "4c", 0.0453, 0.25, 0.6936], ["Si", "4c", 0.3217, 0.25, 0.5125], ["Si", "4c", 0.3417, 0.25, 0.7487]], "relaxed_in": "r²SCAN", "before_relaxation": {"source": "a calculated one from the Materials Project", "space_group": "Pnma", "cell": {"a": 11.655, "b": 4.05, "c": 10.197}, "sites": [["Sc", "4c", 0.0198, 0.25, 0.1229], ["Sc", "4c", 0.1021, 0.25, 0.4199], ["Sc", "4c", 0.2995, 0.25, 0.1588], ["Ir", "4c", 0.1765, 0.25, 0.8894], ["Si", "4c", 0.0454, 0.25, 0.6927], ["Si", "4c", 0.3216, 0.25, 0.5138], ["Si", "4c", 0.3422, 0.25, 0.7492]]}}, "notes_on_the_results": {"notes": ["The relaxed crystal is itself among the listed phases, one from the Materials Project, and the Materials Project or the COD lists a sample in its space group.", "No lower state came from starting with parallel or opposed spins."]}, "run_times": {"relaxation_and_ground_state": ["The learned potential PET-MAD, first guess at the structure, which DFT may not use (28 atoms): 11 s on 4 vCPUs (Intel Xeon).", "r²SCAN single point (28 atoms, 20 k-points, spin-polarised): 52 s on 4 vCPUs (AMD EPYC).", "r²SCAN single point, 11 runs: from 11 s (28 atoms, 84 k-points, light settings) to 74 s (56 atoms, 54 k-points, spin-polarised, light settings) on 16 vCPUs (AMD EPYC), summing to 5.8 min.", "r²SCAN relaxation (28 atoms, 84 k-points, 5 steps): 23 s on 16 vCPUs (AMD EPYC).", "r²SCAN single point with band energies (28 atoms, 96 k-points, bands at 117 k-points): 37 s on 16 vCPUs (AMD EPYC).", "r²SCAN single point with density of states (28 atoms, 63 k-points, 504-point k-mesh for the density of states): 25 s on 16 vCPUs (AMD EPYC).", "r²SCAN+SOC single point with density of states (28 atoms, 63 k-points, 504-point k-mesh for the density of states): 1.9 min on 16 vCPUs (AMD EPYC).", "Together these used 2.5 vCPU-hours."]}}